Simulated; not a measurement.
{"formula": "ZrNiCu", "space_group": "Cmcm", "property": "vacancy", "of": {"defect": "Zr vacancy", "ends_as": "Cu on Zr's site beside a vacancy of Cu", "charge": 0}, "method": {"name": "r²SCAN supercell, relaxed in a fixed cell", "program": "dft", "known_error": "In 25 pure metals the vacancy's energy was 0.3 eV from the measured one on average and up to 1.1 eV off; no alloy or metallic compound was checked, and of magnetic compounds only two oxides, whose O vacancies were 0.3 and 0.9 eV too high."}, "notes": ["It is in a supercell of 48 atoms that repeats every 9.5 Å.", "In the compound the chemical potential of Zr is at most its element's, and wherever it is lower, the vacancy costs less by as much."], "structure": {"cell": {"a": 4.023, "b": 8.819, "c": 4.981}, "sites": [["Zr", "4c", 0, 0.2975, 0.25], ["Ni", "4c", 0, 0.5978, 0.25], ["Cu", "4a", 0, 0, 0]], "relaxed_in": "r²SCAN", "starting_structure": "a guess, made by putting other elements into another crystal's structure, and relaxing or resizing it with learned potentials"}, "values": {"formation_energy_with_its_atom_put_in_its_element_eV": 3.41, "the_same_with_no_atom_moved_eV": 3.9, "element_as": "ω-Zr (space group P6/mmm, lower in r²SCAN than its usual form)", "change_of_net_moment_muB": 0.0}, "ground_state": {"method": "r²SCAN", "program": "dft", "energy_above_hull_meV_per_atom": 0, "magnetic_order": "none"}, "notes_on_the_results": {"notes": ["Relaxing moves the nearest atoms: 5 Ni by between 0.16 Å inwards and 0.03 Å outwards; 6 Cu by 0.01 to 2.84 Å inwards. One Cu atom moves into the empty site and leaves its own, so the defect is an antisite beside a vacancy of Cu. The distances that shorten by 0.4 Å or more, to under 3.6 Å, are 1 Cu–Ni from 5.51 to 2.59 Å, 1 Cu–Zr from 6.08 to 3.12 Å, 1 Cu–Zr from 4.96 to 3.14 Å, 1 Cu–Ni from 4.33 to 2.63 Å, 1 Cu–Ni from 3.76 to 2.65 Å, 1 Cu–Zr from 4.56 to 3.18 Å and 4 more, which may include new bonds.", "A learned potential (PET-OMat) gave DFT its first guess, and found no other low minimum by pushing the atoms around this vacancy. The potential also relaxed nearby atoms of other elements into the empty site. Only its lowest result was a further starting structure for DFT, with one Cu moved in from 3.0 Å away. That led to the lowest form. A form with the site still empty could persist behind a barrier, which wasn't calculated. Such a search can miss a still lower form. Also relaxed: the same site from its first guess, 0.30 eV higher (its largest move is Ni's 0.14 Å)."]}, "run_times": {"this_property": ["The learned potential PET-OMat, relaxations of a supercell with a vacancy (47 atoms, 1 defect position): 21 s on 16 vCPUs (Intel Xeon).", "r²SCAN relaxation in a fixed cell (47 atoms, 3×3×3 k-mesh, 4 steps): 34 s on 16 vCPUs (Intel Xeon).", "r²SCAN single point, 5 runs: from 36 s (6 atoms, 1,728 k-points) to 2.0 min (47 atoms, 3×3×3 k-mesh, spin-polarised) on 16 vCPUs (Intel Xeon), summing to 6.9 min.", "r²SCAN single point (6 atoms, 216 k-points): 24 s on 4 vCPUs (Intel Xeon).", "r²SCAN relaxation in a fixed cell, 2 runs (3×3×3 k-mesh, 4 steps): 77 s (48 atoms) and 3.8 min (47 atoms) on 16 vCPUs (Intel Xeon).", "r²SCAN single point, 3 runs (47 atoms): from 2.0 min (3×3×3 k-mesh, spin-polarised) to 6.2 min (6×6×6 k-mesh) on 16 vCPUs (Intel Xeon), summing to 11 min.", "Together these used 6.3 vCPU-hours.", "Its runs, timed or not, include those on the perfect crystal, but not any shared ones behind its element's energy.", "Besides those, the learned potential PET-OMat, relaxations with an atom of another element moved into the empty site: 6 min on 16 vCPUs (AMD EPYC), for 64 vacancies at once."]}}